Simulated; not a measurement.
{"subject": "Diffusion of one W adatom on Ag(110)", "series": ["Adatoms on Ag(110), in which the adatom changes", "W adatoms on metals' fcc (110) faces, in which the substrate's metal changes"], "substrate": "The cell has Ag₈₄ and one adatom, in 11.53 × 12.23 Å at 90°, and is 24.1 Å high. It was cut from the fcc crystal (a = 4.077 Å in r²SCAN+rVV10), with close-packed rows along x, and its lowest 36 atoms are held. The clean slab was relaxed in each semilocal method, also from one random shake, which found nothing lower by over 0.02 eV. No other reconstruction was tried, whatever the real face does.", "method": {"r²SCAN+rVV10": "Plane-wave PAW in the DFT code, with a cutoff of 450 eV (the middle of a smooth one), 3 × 3 k-points centred on Γ, Gaussian smearing of 0.15 eV extrapolated to zero, and a dipole correction. Spin is collinear, with a free moment. Each site and saddle is converged to 0.03 eV/Å on DFT's own forces, and each saddle's DFT curvature along its path is negative or nearly zero, unless a doubt says otherwise. Forces had an SCF tolerance of 1e-6 eV an atom, which is looser than the default. Each energy had the default, and the program's search for lower electronic states.", "PBEsol": "Converged in the same way at its own lattice constant (-0.6%), with a cutoff of 420 eV. Its points began at r²SCAN+rVV10's, and it had no search of its own for other sites or paths.", "RPBE": "Converged in the same way at its own lattice constant (+3.3%), with a cutoff of 420 eV. Its points began at r²SCAN+rVV10's, and it had no search of its own for other sites or paths.", "search": "The learned potential PET-MAD-S v1.6.0 and then PET-OMat-S v1.0.0, corrected to this case's 36 r²SCAN+rVV10 points, proposed the structures. From 7 unlike places it found 1 site and traced 3 paths between sites, and 2 exchanges with one surface atom, of which DFT followed the lowest if it came within about 0.6 eV of the hops. Every energy here is DFT's, but which sites a saddle joins, and the stability of each point in other directions, rest on that corrected potential.", "left_out": "The energies have no zero-point or thermal part, and no spin–orbit coupling. The cell is neutral, and the surface has no defects but those named."}, "known_errors": ["Against 87 measured barriers on flat faces, mostly of metals, r²SCAN+rVV10's median error is 26% (0.08 eV), more often too high than too low, which misses our mark of 20%. Between cases that share an adatom or a substrate and differ by over 0.1 eV, it has the right order in 169 of 186 pairs, with a mean error of 47% of the mean difference. The measurements have errors too, and those of different laboratories sometimes differ severalfold. On the 67 that all three have, the median errors are 25% in r²SCAN+rVV10, 26% in PBEsol and 19% in RPBE.", "Against 26 measured adsorption energies of metal atoms, nearly all on metals, r²SCAN+rVV10's median error is 26% (0.53 eV; always guessing the measured median gives 15%), and it binds too strongly in 21. That misses our mark of 10%.", "A harder search from other starts, begun on another potential, was made for 24 random cases of this sort. It changed none of 31 barriers by over 0.03 eV, and 2 more had a value in only one of the searches. Rearranged structures are only met by chance, and it met one over 0.1 eV below the usual search's lowest in 1 of those cases. In one its lowest site was 1.6 eV (20%) higher.", "In 15 random cases on flat metals, two more layers with a finer k-mesh and more vacuum changed barriers by a mean of 0.01 eV (2% of their mean size) and at most 0.03 eV, and adsorption energies by a mean of 0.04 eV (1% or less of their mean size) and at most 0.14 eV. In 1 case the larger cell gave no barrier. In one more the two cells' lowest sites were unlike structures, 2.8 eV apart.", "In 11 random cases on flat metals, a wider cell changed barriers by a mean of 0.01 eV (3% of their mean size) and at most 0.07 eV, and adsorption energies by a mean of 0.04 eV (1% of their mean size) and at most 0.11 eV. In one more the two cells' lowest sites were unlike structures, 1.1 eV apart."], "meanings": "An adsorption energy is from the clean slab and the free atom, and is negative where the atom binds. A barrier for hopping is the highest saddle on the lowest route that was found from the adatom's lowest site to a copy of it, less that site's energy. A structure counts as rearranged, and not as a site, if an atom of the slab has left its place, or if the adatom lies over 2 Å below where it would touch the slab from above (by covalent radii). In an exchange the adatom takes a surface atom's place, and that atom becomes the adatom. Its barrier also counts from the lowest site.", "doubts": ["Some of these results are doubtful; see the notes after them."], "energies_eV": {"barrier for hopping, in any other direction": {"r²SCAN+rVV10": 1.319, "PBEsol": 1.613, "RPBE": 1.148}, "barrier for exchange with a surface atom": {"r²SCAN+rVV10": 0.116, "PBEsol": 0.096, "RPBE": 0.057}, "adsorption energy": {"r²SCAN+rVV10": -3.106, "PBEsol": -3.649, "RPBE": -2.522}, "adsorption energy in the rearranged structure": {"r²SCAN+rVV10": -3.728}}, "not_found": ["r²SCAN+rVV10 has no barrier for hopping in the easiest direction, as it didn't converge on a saddle at the top of the path."], "agreement_between_methods": ["The adsorption energy spans 1.127 eV among these 3 methods, or 36% of their mean size.", "They agree on the sign of each energy that more than one of them gives."], "rates_per_second": {"about": "At 25, 100, 250 and 400 °C, for crossing one copy of that saddle from the site that its barrier counts from, by transition-state theory with no tunnelling or recrossing. Every method takes r²SCAN+rVV10's prefactors, which treat the adatom alone, on a held slab, as a quantum harmonic oscillator. The prefactors haven't been checked against measurements, and an error of 0.1 eV in a barrier changes a rate 49-fold at 25 °C and 5.6-fold at 400 °C.", "hopping, in any other direction": {"prefactor": "2.4e12, 2.4e12, 2.4e12, 2.4e12 (from vibrations of 1.6, 2.7 and 2.7 THz at the site, and 1.7 and 2.7 THz across the saddle)", "r²SCAN+rVV10": "1.2e-10, 3.7e-6, 4.8e-1, 3.2e2", "PBEsol": "1.3e-15, 4.0e-10, 7.0e-4, 2.0e0", "RPBE": "9.6e-8, 7.6e-4, 2.1e1, 6.2e3", "fastest_over_slowest": "7.2e7, 1.9e6, 3.0e4, 3.0e3"}, "exchange with a surface atom": {"prefactor": "2.4e12, 2.4e12, 2.4e12, 2.4e12 (assumed to be that for hopping in any other direction, so these rates may be tenfold off or more)", "note": "The barrier is under 3 kT from 25 °C in RPBE, and from 100 °C in PBEsol, and from 250 °C in r²SCAN+rVV10. The motion is then no longer by separate hops, and the rate is only a scale.", "r²SCAN+rVV10": "2.7e10, 6.6e10, 1.9e11, 3.3e11", "PBEsol": "5.8e10, 1.2e11, 2.9e11, 4.6e11", "RPBE": "2.7e11, 4.1e11, 6.9e11, 9.1e11", "fastest_over_slowest": "9.9, 6.3, 3.7, 2.8"}}, "routes_in_r²SCAN+rVV10": {"barrier for hopping, in any other direction": "The route runs across the close-packed rows. On the corrected potential the route has 1 move, of 4.1 Å, and advances by (0.0, 4.1) Å.", "barrier for exchange with a surface atom": "On the corrected potential the Ag atom that is pushed out ends 5.0 Å from where the adatom was, across the close-packed rows."}, "sites_and_saddles_in_r²SCAN+rVV10": {"lowest site": {"place": "a hollow of the trough", "nearest_neighbours_A": "1 Ag at 2.74, 4 Ag at 2.82", "height_over_the_clean_slab's_outermost_atom_A": 1.27, "most_displaced_atom_of_the_slab": "Ag, by 0.15 Å", "adatom's_Bader_charge_e": 0.3, "adatom's_Hirshfeld_moment_muB": 3.93, "cell's_moment_muB": 4.4, "change_in_the_work_function_eV": -0.03, "atoms_around_the_adatom_A": "W 0.00 0.00 0.00; Ag 0.00 0.00 -2.74; Ag 1.44 -2.09 -1.23; Ag 1.44 2.09 -1.23; Ag -1.44 -2.09 -1.23; Ag -1.44 2.09 -1.23; Ag 2.87 0.00 -2.55; Ag -2.87 0.00 -2.55"}, "saddle of the hop in another direction": {"energy_over_the_lowest_site_eV": 1.319, "place": "a short bridge, on a row", "nearest_neighbours_A": "2 Ag at 2.71", "height_over_the_clean_slab's_outermost_atom_A": 2.24, "most_displaced_atom_of_the_slab": "Ag, by 0.07 Å", "adatom's_Bader_charge_e": 0.2, "adatom's_Hirshfeld_moment_muB": 4.73, "cell's_moment_muB": 5.15, "change_in_the_work_function_eV": -0.15, "adatom's_rough_share_of_the_motion_along_the_path": 0.97, "atoms_around_the_adatom_A": "W 0.00 0.00 0.00; Ag 1.51 0.01 -2.25; Ag -1.51 0.01 -2.25; Ag 0.00 -2.02 -3.55; Ag 0.00 2.04 -3.55; Ag 1.44 -4.06 -2.23; Ag -1.44 -4.06 -2.23; Ag -1.44 4.08 -2.23; Ag 1.44 4.08 -2.23; Ag 4.34 0.01 -2.23; Ag -4.34 0.01 -2.24"}, "saddle of the exchange": {"energy_over_the_lowest_site_eV": 0.116, "nearest_neighbours_A": "1 Ag at 2.69, 1 Ag at 2.72, 1 Ag at 2.73, 1 Ag at 2.88, 1 Ag at 2.97, 1 Ag at 3.14", "height_over_the_clean_slab's_outermost_atom_A": 0.98, "most_displaced_atom_of_the_slab": "Ag, by 0.88 Å", "adatom's_Bader_charge_e": 0.34, "adatom's_Hirshfeld_moment_muB": 3.73, "cell's_moment_muB": 4.22, "change_in_the_work_function_eV": 0.03, "adatom's_rough_share_of_the_motion_along_the_path": 0.29, "atoms_around_the_adatom_A": "W 0.00 0.00 0.00; Ag -0.82 -0.26 -2.55; Ag 0.74 2.56 -0.54; Ag 0.74 -2.46 -0.93; Ag -2.07 1.76 -0.95; Ag 2.02 -0.20 -2.17; Ag -2.10 -2.15 -0.92; Ag 3.49 1.85 -0.93"}, "end of the exchange": {"nearest_neighbours_A": "1 Ag at 2.80, 2 Ag at 2.82, 2 Ag at 2.83, 1 Ag at 2.86, 1 Ag at 2.88, 1 Ag at 2.89", "height_over_the_clean_slab's_outermost_atom_A": -0.03, "most_displaced_atom_of_the_slab": "Ag, by 2.78 Å, with its neighbours 1 Ag at 2.72, 1 Ag at 2.80, 1 W at 2.80, 1 Ag at 2.81, 1 Ag at 2.83 Å", "place": "in the place of the atom that it pushed out", "adatom's_Bader_charge_e": 0.48, "adatom's_Hirshfeld_moment_muB": 3.17, "cell's_moment_muB": 3.73, "change_in_the_work_function_eV": -0.01, "atoms_around_the_adatom_A": "W 0.00 0.00 0.00; Ag -1.43 -2.02 1.31; Ag 1.44 2.05 -1.29; Ag -1.44 2.05 -1.30; Ag 0.00 0.00 -2.83; Ag 1.45 -2.06 -1.29; Ag 2.86 0.00 0.04; Ag -2.88 0.03 0.08; Ag -1.44 -2.06 -1.42; Ag 2.88 -0.01 -2.79; Ag -2.89 0.01 -2.79; Ag 0.00 4.06 0.04; Ag 0.01 -4.10 0.07"}}, "clean_surface": {"work_function_eV": {"r²SCAN+rVV10": 4.19, "PBEsol": 4.29, "RPBE": 3.98}, "top_layer's_d_band_centre_from_the_Fermi_level_eV": {"r²SCAN+rVV10": {"Ag": -4.32}}}, "free_atom": {"moment_muB": {"r²SCAN+rVV10": 6.0, "PBEsol": 6.0, "RPBE": 6.0}, "note": "Each is that method's lowest state, while the real atom has 4 unpaired electrons (by ASE's table)."}, "notes_on_the_results": {"doubts": ["The search met a structure in which the atom has gone beneath the surface, or displaced or reacted with its atoms, and which is 0.62 eV lower in r²SCAN+rVV10. So any barriers are those of a metastable adatom. In r²SCAN+rVV10 that structure is the exchange's end."]}, "run_times": ["r²SCAN+rVV10 relaxation of a bulk metal in the DFT code (1 atoms): 8 s on 8 vCPUs (AMD EPYC).", "r²SCAN+rVV10 relaxation of a clean slab (84 atoms): 518 s on 16 vCPUs (AMD EPYC).", "search for sites and paths on the learned potential PET-MAD-S v1.6.0 (85 atoms): 1,337 s on 8 vCPUs (AMD EPYC).", "r²SCAN+rVV10 single points that steer the search in the DFT code, 6 runs (85 atoms): 16 to 20 s each on one H100.", "search for sites and paths on the learned potential PET-OMat-S v1.0.0, corrected to the DFT points so far, 4 runs (85 atoms): 199 to 536 s each on 8 vCPUs (AMD EPYC, Intel Xeon).", "r²SCAN+rVV10 points that settle a minimum, and its search for lower states, in the DFT code, 2 runs (85 atoms): 48 to 63 s each on one H100.", "r²SCAN+rVV10 points that settle a saddle, and its search for lower states, in the DFT code, 4 runs (85 atoms): 63 to 110 s each on one H100.", "r²SCAN+rVV10 single point of a clean slab, with the search for lower states, in the DFT code (84 atoms): 584 s on 16 vCPUs (AMD EPYC).", "r²SCAN+rVV10 states of a free atom in the DFT code (1 atoms): 31 s on 8 vCPUs (AMD EPYC).", "r²SCAN+rVV10 single points for the adatom's vibrations in the DFT code, 2 runs (85 atoms): 41 to 43 s each on one H100.", "PBEsol relaxation of a bulk metal in the DFT code (1 atoms): 8 s on 8 vCPUs (AMD EPYC).", "PBEsol relaxation of a clean slab, 2 runs (84 atoms): 24 to 316 s each on 16 vCPUs (AMD EPYC).", "PBEsol single point of a clean slab, with the search for lower states, in the DFT code (84 atoms): 492 s on 16 vCPUs (AMD EPYC).", "PBEsol states of a free atom in the DFT code (1 atoms): 13 s on 8 vCPUs (AMD EPYC).", "PBEsol points that settle a minimum, and its search for lower states, in the DFT code (85 atoms): 36 s on one H100.", "PBEsol points that settle a saddle, and its search for lower states, in the DFT code, 2 runs (85 atoms): 41 to 44 s each on one H100.", "RPBE relaxation of a bulk metal in the DFT code (1 atoms): 8 s on 8 vCPUs (AMD EPYC).", "RPBE relaxation of a clean slab, 2 runs (84 atoms): 24 to 328 s each on 16 vCPUs (AMD EPYC).", "RPBE single point of a clean slab, with the search for lower states, in the DFT code (84 atoms): 362 s on 16 vCPUs (AMD EPYC).", "RPBE states of a free atom in the DFT code (1 atoms): 13 s on 8 vCPUs (AMD EPYC).", "RPBE points that settle a minimum, and its search for lower states, in the DFT code (85 atoms): 32 s on one H100.", "RPBE points that settle a saddle, and its search for lower states, in the DFT code, 2 runs (85 atoms): 39 to 42 s each on one H100."]}